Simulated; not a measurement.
{"formula": "Ba2Pd5In4", "space_group": "Fmmm", "property": "relaxed structure and formation energy", "method": {"name": "r²SCAN", "program": "dft", "known_error": "On alloys and other crystals with few anions or none in our tests, it missed measured formation enthalpies by 0.05 eV per atom and volumes by 1.5% on average. Its competing phases and elements may have used any of our builds. Put on one zero, their energies agreed within 0.13 meV per atom in nine of ten, but about one magnetic run in fifty ended in another state."}, "notes": ["A learned potential took the relaxation's first steps, and DFT finished it. No distortion of lower symmetry was looked for, except any that an order of spins or orbitals brings, so the crystal may be unstable against one.", "The hull is built from a list of measured and predicted phases of these elements, in the same method. Most of those were relaxed by a learned potential and then loosely by DFT, which in a few left the potential's cell as it was.", "In our tests the cohesive energies of 22 transition metals missed by 0.4 eV per atom on average, and a compound carries its elements' errors in proportion.", "The states at the Fermi level are averaged over about 0.1 eV.", "A label such as Pd1 counts that element's sites, in the structure's order.", "The formation energy is relative to bcc Ba, fcc Pd (ferromagnetic in r²SCAN, unlike the real metal; the moments lower that metal by about 10 meV per Pd atom) and tetragonal In.", "Our list of phases has no other structure of this formula, so none was compared."], "values": {"formation_energy_eV_per_atom": -0.656, "energy_above_hull_meV_per_atom": 47, "cohesive_energy_eV_per_atom": 3.76, "band_gap_eV": 0.0, "states_at_fermi_level_per_eV_per_atom": 0.43, "unenhanced_sommerfeld_coefficient_mJ_per_K2_per_mol_of_atoms": 1.01, "density_g_per_cm3": 8.0, "volume_Å3_per_atom": 23.88, "magnetic_order": "none", "dimensions_of_bonding": 3, "is_polar": false, "nearest_neighbours_Å": {"Pd–In": 2.69, "Ba–In": 3.5}, "neighbours": {"Ba": "8 In (4 at 3.50, 2 at 3.54 and 2 at 4.27 Å), 10 Pd (4 at 3.59, 4 at 3.73 and 2 at 3.76 Å) and 1 Ba at 4.35 Å", "Pd1": "4 In at 2.69 Å, 4 Pd at 3.03 Å and 4 Ba at 3.76 Å [icosahedron]", "Pd2": "4 In at 2.75 Å, 4 Pd (2 at 3.03 and 2 at 3.06 Å) and 4 Ba at 3.73 Å", "Pd3": "4 In at 2.69 Å, 2 Pd at 3.06 Å and 4 Ba at 3.59 Å", "In": "5 Pd (3 at 2.69 and 2 at 2.75 Å), 3 In (1 at 3.39 and 2 at 3.58 Å) and 4 Ba (2 at 3.50, 1 at 3.54 and 1 at 4.27 Å) [1 more In at 4.17 Å]"}, "lowest_mixture_of_other_formulas": [{"formula": "BaPd3In2", "space_group": "P6mm", "share_of_atoms": 0.818, "formation_energy_eV_per_atom": -0.707, "structure_is_from": "our own calculations"}, {"formula": "BaPdIn2", "space_group": "Cmcm", "share_of_atoms": 0.182, "formation_energy_eV_per_atom": -0.685, "structure_is_from": "the Materials Project"}], "energy_above_that_mixture_meV_per_atom": 47}, "structure": {"cell": {"a": 6.129, "b": 10.471, "c": 16.369}, "sites": [["Ba", "8i", 0, 0, 0.367], ["Pd", "4a", 0, 0, 0], ["Pd", "8e", 0.25, 0.25, 0], ["Pd", "8f", 0.25, 0.25, 0.25], ["In", "16m", 0, 0.1621, 0.1275]], "relaxed_in": "r²SCAN", "before_relaxation": {"source": "a calculated one from the Alexandria database", "space_group": "Fmmm", "cell": {"a": 6.174, "b": 10.523, "c": 16.581}, "sites": [["Ba", "8i", 0, 0, 0.3683], ["Pd", "4a", 0, 0, 0], ["Pd", "8e", 0.25, 0.25, 0], ["Pd", "8f", 0.25, 0.25, 0.25], ["In", "16m", 0, 0.1611, 0.128]]}}, "notes_on_the_results": {"notes": ["The relaxed crystal is itself among the listed phases, one from Alexandria.", "No lower state came from starting with parallel spins."]}, "run_times": {"relaxation_and_ground_state": ["The learned potential PET-MAD, first guess at the structure, which DFT may not use (11 atoms): 14 s on 4 vCPUs (AMD EPYC).", "r²SCAN single point, 4 runs (11 atoms): from 14 s (135 k-points, light settings) to 26 s (135 k-points, spin-polarised, light settings) on 4 vCPUs (AMD EPYC), summing to 80 s.", "r²SCAN single point (11 atoms, 375 k-points): 12 s on 16 vCPUs (AMD EPYC).", "r²SCAN relaxation (11 atoms, 144 k-points, 5 steps): 12 s on 16 vCPUs (AMD EPYC).", "r²SCAN single point with band energies (11 atoms, 192 k-points, bands at 147 k-points): 19 s on 16 vCPUs (AMD EPYC).", "Together these used 18 vCPU-minutes."]}}